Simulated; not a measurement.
{"formula": "Ga2O3", "crystal": "β-Ga2O3", "space_group": "C2/m", "property": "how much a point defect lowers the lattice thermal conductivity", "of": {"defect": "Pd on Ga's site", "site": "4i (0.3412, 0, 0.1853)", "charge": 1, "unpaired_electrons": 0, "guest's_distance_from_that_site_in_r²SCAN_Å": 0.08, "masses_amu": {"Pd": 106.4, "Ga": 69.7}, "1e20_per_cm3_as_percent_of_the_atoms": 0.11}, "series": ["Defects on Ga's site in β-Ga2O3, at a charge of +1, as scatterers of heat", "Pd on Ga's site in β-Ga2O3, at each charge, as a scatterer of heat", "Pd on Ga's site in different crystals, at a charge of +1, as a scatterer of heat"], "method": {"programs": "VASP 6.6.1 for the forces, phono3py 4.13 for three-phonon scattering and the Boltzmann equation, FourPhonon 1.3 for four-phonon scattering, and our own scripts for the sum over the three lowest branches, isotope scattering (by Tamura's formula), relaxations, force constants and T-matrix", "steps": ["The defect's spin and starting structure were taken from a separate search of ours in VASP, among several structures.", "It was relaxed in r²SCAN in supercells of 90 and 160 sites, and from r²SCAN's structure in HSE06 and in PBEsol in 90, each at that method's own lattice constants, in a uniform background charge. Its distances and stretching constants are given for the large supercell in r²SCAN, and for the small one in the other two.", "In each of those, force constants were calculated for the guest and its first neighbours, and for any far-moved or spin-bearing atoms and their neighbours, by moves of ±0.02 Å, with symmetry used for equivalent atoms. In r²SCAN's small supercell that was done for the nearest 16 atoms, out to about the second neighbours, and every method takes the outer ones' part from there. HSE06 and PBEsol take the change from the small supercell to the large one from r²SCAN. Further out, to about 9 Å, the change in the force constants comes from the defect's strain and the pure crystal's third-order constants.", "Each phonon's rate of scattering is the T-matrix's, which holds to all orders for one defect in an endless crystal (after Mingo and others, 2010). It's averaged over the defect's orientations, multiplied by the concentration, and added to the phonon's other rates. A rate that is given for a frequency is a weighted mean over the phonons within about 12% of it, each scaled to it as the fourth power (or within about 20% and as the square, for the pure crystal's). So near a sharp resonance it can be far from the rate at that very frequency. Mass and bonds interfere, so their separate parts don't add up to the whole. A resonance here is a frequency at which one scattering channel's phase shift rises through an odd multiple of π/2, where that channel scatters as strongly as it can. It may be sharp or very broad, and is counted only if the shift goes on by at least 0.1π before it falls back. The shifts are found with the crystal's spectrum smoothed over about 0.2% of its highest frequency, so a resonance that needs a sharper feature of that spectrum, such as a flat band's edge, isn't counted. In 200 tests on coarser grids of frequencies and wavevectors, 96% gave the same result within 3%. In the others the lowest resonance moved by up to 60%, or was found on only one grid.", "The pure crystal was relaxed in each method, at 0 K and with no thermal expansion. HSE06's was relaxed in r²SCAN with the hybrid's change in the forces and stress added, as found in a supercell of 90 atoms.", "Its harmonic force constants come from moving each atom by ±0.02 Å, in r²SCAN in a supercell of 160 atoms. HSE06's and PBEsol's are those, plus the method's own difference from r²SCAN in 90 atoms. Each supercell has one k-point, away from Γ, and a cutoff of 420 eV. The dipoles' long-range part has VASP's Born charges in PBEsol, and the electronic permittivity in r²SCAN from our DFT code. It's multiplied by 1.05 in HSE06 and 0.91 in PBEsol, as fitted to their distant force constants.", "Its third- and fourth-order constants were fitted to the forces in small, randomly shaken supercells, in r²SCAN and in PBEsol. HSE06 has no fit of its own. It takes r²SCAN's, with the third order multiplied by 0.99, the ratio of the two methods' cubic forces in one shaken supercell.", "The conductivity is the lattice's alone, with three-phonon, four-phonon and natural isotope scattering, and is a mean over directions unless one is named. Relaxation times were summed over a mesh of 2,990 wavevectors, except in the three lowest branches, which our own script summed over 6,000 distinct ones that crowd towards Γ. There the three- and four-phonon rates are interpolated, with the three-phonon ones near Γ calculated on meshes two and four times as fine. For longer waves than were calculated, both are taken to fall as the square of the frequency. What the full solution of the Boltzmann equation adds to the relaxation times' result was taken from a mesh of 126 wavevectors, and the tunnelling between branches was added."], "known_error": "This method missed our pass mark against measurements at 300 K. For 11 impurities that give few free carriers, r²SCAN's added thermal resistivity is typically off by a factor of 1.6, either way, where the mark was 1.5. The worst three are off by 2.5 to 3, and the conductivity itself typically by 22%. Of 21 pairs of their samples that differ clearly, 15 are in the right order. A twelfth impurity gave no result. No oxide is in that check. It's much worse for dopants that give free carriers. For five in Si, 3C-SiC and GaN, the measured added resistivity is typically four times r²SCAN's, and can be far more, probably because the carriers' own scattering is left out. So these values aren't those of a crystal with that many free carriers. The change in the force constants is cut off beyond the nearest atoms, in every method alike. Against r²SCAN's own forces for a frozen sound wave, on ten dopants, that put the bonds' part of the scattering off by about 10% in the middle of the acoustic band, and by a typical factor of 1.5 (2.7 at worst) at the lowest frequencies tested, either way. Against published calculations of 12 defects, r²SCAN's added resistivity is within 40% for nine. For three shallow dopants it's about two to four times smaller than theirs, which we haven't explained."}, "results": {"r²SCAN": {"mean_conductivity_at_300_K_without_free_carriers_W_per_m_K": {"pure": 19.0, "1e17 per cm³": 19.0, "1e18 per cm³": 19.0, "1e19 per cm³": 18.9, "1e20 per cm³": 18.0, "1e21 per cm³": 13.5}, "defects_per_cm3_that_lower_it_by": {"a tenth": 2.2e+20, "half": "over 1e21"}, "with_1e20_defects_per_cm3": {"fall_at_300_K_percent": 5.2, "added_thermal_resistivity_at_300_K_m_K_per_kW": 2.9, "conductivity_at_300_K_with_part_of_the_scattering_W_per_m_K": {"the change of mass alone": 18.5, "the change of the bonds alone": 18.0}, "other_conductivities_W_per_m_K": {"along a, at 300 K": {"pure": 14.1, "with_defects": 13.5}, "along b, at 300 K": {"pure": 24.5, "with_defects": 23.0}, "across a and b, at 300 K": {"pure": 18.6, "with_defects": 17.7}, "at 200 K": {"pure": 32.5, "with_defects": 29.6}, "at 400 K": {"pure": 13.6, "with_defects": 13.1}, "at 600 K": {"pure": 8.71, "with_defects": 8.52}, "with boundaries that limit free paths to 20 nm, at 300 K": {"pure": 6.17, "with_defects": 5.87}, "with boundaries that limit free paths to 100 nm, at 300 K": {"pure": 10.2, "with_defects": 9.58}, "with boundaries that limit free paths to 1000 nm, at 300 K": {"pure": 15.0, "with_defects": 14.1}}, "below_which_half_of_the_heat_is_carried_by_relaxation_times_at_300_K": {"frequency_THz": {"pure": 2.3}, "free_path_nm": {"pure": 79}}, "mean_scattering_rates_of_phonons_at_300_K_per_ns": {"1 THz": {"by_the_defects": 0.14, "by_their_mass_alone": 0.024, "by_their_bonds_alone": 0.11, "in_the_pure_crystal": 16}, "1.5 THz": {"by_the_defects": 0.66, "by_their_mass_alone": 0.14, "by_their_bonds_alone": 0.55, "in_the_pure_crystal": 36}, "2 THz": {"by_the_defects": 2.5, "by_their_mass_alone": 0.57, "by_their_bonds_alone": 2.1, "in_the_pure_crystal": 63}, "3 THz": {"by_the_defects": 9.4, "by_their_mass_alone": 4.4, "by_their_bonds_alone": 8.8, "in_the_pure_crystal": 130}, "4 THz": {"by_the_defects": 29, "by_their_mass_alone": 17, "by_their_bonds_alone": 32, "in_the_pure_crystal": 210}, "6 THz": {"by_the_defects": 40, "by_their_mass_alone": 11, "by_their_bonds_alone": 50, "in_the_pure_crystal": 320}}}, "lowest_resonance": {"frequency_THz": 5.9}, "the_guest's_neighbours": [{"to": "3 O", "distance_Å": 1.99, "stretching_constant_eV_per_Å2": 11.3}, {"to": "1 O", "distance_Å": 1.99, "stretching_constant_eV_per_Å2": 11.0}, {"to": "2 O", "distance_Å": 2.03, "stretching_constant_eV_per_Å2": 8.8}], "Ga's_neighbours_in_the_pure_crystal": [{"to": "3 O", "distance_Å": 1.95, "stretching_constant_eV_per_Å2": 6.1}, {"to": "1 O", "distance_Å": 2.01, "stretching_constant_eV_per_Å2": 3.3}, {"to": "2 O", "distance_Å": 2.08, "stretching_constant_eV_per_Å2": 1.2}], "principal_stiffnesses_against_moving_that_atom_alone_eV_per_Å2": {"Pd": [34.7, 41.2, 42.9], "Ga in the pure crystal": [13.7, 18.4, 19.8]}}, "HSE06": {"mean_conductivity_at_300_K_without_free_carriers_W_per_m_K": {"pure": 16.4, "1e17 per cm³": 16.4, "1e18 per cm³": 16.4, "1e19 per cm³": 16.3, "1e20 per cm³": 15.7, "1e21 per cm³": 12.0}, "defects_per_cm3_that_lower_it_by": {"a tenth": 2.4e+20, "half": "over 1e21"}, "with_1e20_defects_per_cm3": {"fall_at_300_K_percent": 4.6, "added_thermal_resistivity_at_300_K_m_K_per_kW": 3.0, "conductivity_at_300_K_with_part_of_the_scattering_W_per_m_K": {"the change of mass alone": 16.0, "the change of the bonds alone": 15.6}, "other_conductivities_W_per_m_K": {"along a, at 300 K": {"pure": 12.1, "with_defects": 11.7}, "along b, at 300 K": {"pure": 20.9, "with_defects": 19.7}, "across a and b, at 300 K": {"pure": 16.3, "with_defects": 15.6}, "at 200 K": {"pure": 27.7, "with_defects": 25.5}, "at 400 K": {"pure": 11.8, "with_defects": 11.4}, "at 600 K": {"pure": 7.61, "with_defects": 7.47}, "with boundaries that limit free paths to 20 nm, at 300 K": {"pure": 5.65, "with_defects": 5.4}, "with boundaries that limit free paths to 100 nm, at 300 K": {"pure": 9.04, "with_defects": 8.55}, "with boundaries that limit free paths to 1000 nm, at 300 K": {"pure": 13.1, "with_defects": 12.3}}, "below_which_half_of_the_heat_is_carried_by_relaxation_times_at_300_K": {"frequency_THz": {"pure": 2.2}, "free_path_nm": {"pure": 74}}, "mean_scattering_rates_of_phonons_at_300_K_per_ns": {"1 THz": {"by_the_defects": 0.13, "by_their_mass_alone": 0.023, "by_their_bonds_alone": 0.11, "in_the_pure_crystal": 21}, "1.5 THz": {"by_the_defects": 0.64, "by_their_mass_alone": 0.14, "by_their_bonds_alone": 0.55, "in_the_pure_crystal": 47}, "2 THz": {"by_the_defects": 2.6, "by_their_mass_alone": 0.58, "by_their_bonds_alone": 2.4, "in_the_pure_crystal": 82}, "3 THz": {"by_the_defects": 10, "by_their_mass_alone": 5.1, "by_their_bonds_alone": 9.9, "in_the_pure_crystal": 160}, "4 THz": {"by_the_defects": 35, "by_their_mass_alone": 20, "by_their_bonds_alone": 37, "in_the_pure_crystal": 280}, "6 THz": {"by_the_defects": 35, "by_their_mass_alone": 11, "by_their_bonds_alone": 49, "in_the_pure_crystal": 380}}}, "lowest_resonance": {"frequency_THz": 5.0}, "the_guest's_neighbours": [{"to": "4 O", "distance_Å": 1.98, "stretching_constant_eV_per_Å2": 11.7}, {"to": "2 O", "distance_Å": 2.01, "stretching_constant_eV_per_Å2": 9.1}], "Ga's_neighbours_in_the_pure_crystal": [{"to": "2 O", "distance_Å": 1.94, "stretching_constant_eV_per_Å2": 5.8}, {"to": "1 O", "distance_Å": 1.94, "stretching_constant_eV_per_Å2": 5.4}, {"to": "1 O", "distance_Å": 2.01, "stretching_constant_eV_per_Å2": 3.1}, {"to": "2 O", "distance_Å": 2.08, "stretching_constant_eV_per_Å2": 0.8}], "principal_stiffnesses_against_moving_that_atom_alone_eV_per_Å2": {"Pd": [37.6, 43.7, 45.7], "Ga in the pure crystal": [13.3, 17.4, 19.4]}}, "PBEsol": {"mean_conductivity_at_300_K_without_free_carriers_W_per_m_K": {"pure": 17.2, "1e17 per cm³": 17.2, "1e18 per cm³": 17.2, "1e19 per cm³": 17.1, "1e20 per cm³": 16.3, "1e21 per cm³": 12.1}, "defects_per_cm3_that_lower_it_by": {"a tenth": 2e+20, "half": "over 1e21"}, "with_1e20_defects_per_cm3": {"fall_at_300_K_percent": 5.4, "added_thermal_resistivity_at_300_K_m_K_per_kW": 3.3, "conductivity_at_300_K_with_part_of_the_scattering_W_per_m_K": {"the change of mass alone": 16.8, "the change of the bonds alone": 16.2}, "other_conductivities_W_per_m_K": {"along a, at 300 K": {"pure": 12.5, "with_defects": 11.9}, "along b, at 300 K": {"pure": 22.4, "with_defects": 21.0}, "across a and b, at 300 K": {"pure": 16.8, "with_defects": 15.9}, "at 200 K": {"pure": 29.1, "with_defects": 26.4}, "at 400 K": {"pure": 12.3, "with_defects": 11.9}, "at 600 K": {"pure": 7.93, "with_defects": 7.75}, "with boundaries that limit free paths to 20 nm, at 300 K": {"pure": 5.83, "with_defects": 5.53}, "with boundaries that limit free paths to 100 nm, at 300 K": {"pure": 9.48, "with_defects": 8.89}, "with boundaries that limit free paths to 1000 nm, at 300 K": {"pure": 13.8, "with_defects": 12.9}}, "below_which_half_of_the_heat_is_carried_by_relaxation_times_at_300_K": {"frequency_THz": {"pure": 2.2}, "free_path_nm": {"pure": 72}}, "mean_scattering_rates_of_phonons_at_300_K_per_ns": {"1 THz": {"by_the_defects": 0.19, "by_their_mass_alone": 0.027, "by_their_bonds_alone": 0.17, "in_the_pure_crystal": 18}, "1.5 THz": {"by_the_defects": 0.92, "by_their_mass_alone": 0.16, "by_their_bonds_alone": 0.79, "in_the_pure_crystal": 40}, "2 THz": {"by_the_defects": 3.6, "by_their_mass_alone": 0.72, "by_their_bonds_alone": 3.2, "in_the_pure_crystal": 70}, "3 THz": {"by_the_defects": 12, "by_their_mass_alone": 6.6, "by_their_bonds_alone": 12, "in_the_pure_crystal": 140}, "4 THz": {"by_the_defects": 29, "by_their_mass_alone": 16, "by_their_bonds_alone": 33, "in_the_pure_crystal": 230}, "6 THz": {"by_the_defects": 42, "by_their_mass_alone": 7.9, "by_their_bonds_alone": 56, "in_the_pure_crystal": 350}}}, "lowest_resonance": {"frequency_THz": 4.8}, "the_guest's_neighbours": [{"to": "1 O", "distance_Å": 1.98, "stretching_constant_eV_per_Å2": 11.9}, {"to": "3 O", "distance_Å": 1.99, "stretching_constant_eV_per_Å2": 11.1}, {"to": "2 O", "distance_Å": 2.02, "stretching_constant_eV_per_Å2": 9.1}], "Ga's_neighbours_in_the_pure_crystal": [{"to": "3 O", "distance_Å": 1.95, "stretching_constant_eV_per_Å2": 5.7}, {"to": "1 O", "distance_Å": 2.02, "stretching_constant_eV_per_Å2": 3.2}, {"to": "2 O", "distance_Å": 2.08, "stretching_constant_eV_per_Å2": 1.2}], "principal_stiffnesses_against_moving_that_atom_alone_eV_per_Å2": {"Pd": [34.5, 41.0, 42.8], "Ga in the pure crystal": [12.6, 16.7, 18.4]}}}, "agreement": "At 300 K, 1e20 of these defects per cm³ lower the mean conductivity by 5.2% in r²SCAN, 4.6% in HSE06 and 5.4% in PBEsol. So the methods agree closely on the added resistivity, whose largest value is 1.16 times the smallest. Beside that of the Ga that it replaces, the guest's mean stiffness is 129% higher in r²SCAN, 154% higher in HSE06 and 148% higher in PBEsol. In every method the change of the bonds alone scatters more than that of mass. The lowest resonance is at 5.9 THz in r²SCAN, 5.0 THz in HSE06 and 4.8 THz in PBEsol.", "structure": {"host": {"cell_in_Å": {"r²SCAN": {"a": 12.276, "b": 3.047, "c": 5.822, "β": 103.8}, "HSE06": {"a": 12.285, "b": 3.042, "c": 5.807, "β": 103.736}, "PBEsol": {"a": 12.273, "b": 3.049, "c": 5.811, "β": 103.733}}, "sites_in_r²SCAN": [["Ga", "4i", 0.0907, 0.0, 0.295], ["Ga", "4i", 0.3412, 0.0, 0.1853], ["O", "4i", 0.1647, 0.0, 0.6094], ["O", "4i", 0.1733, 0.0, 0.0629], ["O", "4i", 0.4963, 0.0, 0.7561]], "starting_structure": "a measured one from the Crystallography Open Database"}, "the_guest's_place_in_r²SCAN_as_fractions_of_the_cell": [0.34, 0.0, 0.171], "nearby_atoms_in_r²SCAN_in_Å_from_the_guest_with_x_along_a_and_y_in_the_plane_of_a_and_b": [["Pd", 0.0, 0.0, 0.0], ["O", -1.9, 0.0, -0.6], ["O", 1.94, 0.0, 0.46], ["O", -0.36, -1.53, 1.23], ["O", -0.36, 1.53, 1.23], ["O", 0.17, -1.53, -1.33], ["O", 0.17, 1.53, -1.33], ["Ga", 0.01, 3.09, 0.07], ["Ga", 0.01, -3.09, 0.07], ["Ga", -1.76, -1.55, -2.05], ["Ga", -1.76, 1.55, -2.05], ["Ga", -3.26, 0.0, 0.74], ["Ga", 2.93, -1.55, 0.71], ["Ga", 0.12, -1.52, 3.03], ["Ga", 2.93, 1.55, 0.71], ["Ga", 0.12, 1.52, 3.03], ["O", 2.5, 0.0, -2.3]]}, "notes": {"on all the methods": ["These values are for this defect alone, spread at random, with no clusters or precipitates. The higher concentrations may be far more than the crystal can dissolve.", "A charged defect comes with free carriers or with other defects that balance its charge, and their own scattering is left out, as is any heat that carriers conduct. For a shallow dopant, the free carriers can scatter more than the dopant does.", "The charge's pull on the ions is included only within the supercell. In 16 tests in r²SCAN, carrying it on to 11 Å by Coulomb's law typically raised the added resistivity by about 10% (from −4 to +21%), so it's probably a little low here, unless other charges screen that pull. The rates at the lowest frequencies typically rose by half, and at most nearly threefold, while some others fell. In 56 more tests it moved the lowest resonance by over 10% in about a tenth, and at most by a factor of two.", "Spin–orbit coupling is left out.", "In r²SCAN, the added resistivity at 1e20 per cm³ changes by 3.1% without the finest mesh of wavevectors, by relaxation times, and by 10% if the second neighbours' own force constants come from the strain alone.", "One of the pure crystal's shear moduli can be found from its long waves in two ways, which elasticity requires to agree. As speeds of sound, they differ by 8% in r²SCAN, probably from errors in the supercell's most distant force constants. ", "The pure crystal's own force constants and scattering rates were calculated once beforehand, in 1,291 core-hours, which the runs below leave out.", "VASP prints its BRMIX warning once in a charged cell's first, rough run, since that starts from neutral atoms' density. That one is harmless."]}, "run_times": ["r²SCAN relaxation in VASP (90 atoms): 971 s on 16 vCPUs (AMD EPYC).", "r²SCAN force constants in VASP, 5 runs (90 atoms): 1,876 to 3,016 s each on 16 vCPUs (AMD EPYC, Intel Xeon).", "the change in the force constants, and the supercell's stability, 4 runs: 2 s each on 4 vCPUs (AMD EPYC).", "r²SCAN relaxation in VASP (160 atoms): 1,647 s on 32 vCPUs (Intel Xeon).", "r²SCAN force constants in VASP, 5 runs (160 atoms): 1,691 to 3,647 s each on 32 vCPUs (AMD EPYC, Intel Xeon).", "the T-matrix, and the Boltzmann equation in phono3py, 3 runs: 116 to 153 s each on 16 vCPUs (AMD EPYC, Intel Xeon).", "the scattering's phase shifts, for any resonances, 3 runs: 68 to 75 s each on 16 vCPUs (AMD EPYC, Intel Xeon).", "HSE06 relaxation in VASP (90 atoms): 2,067 s on 32 vCPUs (AMD EPYC).", "HSE06 force constants in VASP, 5 runs (90 atoms): 2,547 to 3,783 s each on 32 vCPUs (AMD EPYC, Intel Xeon).", "PBEsol relaxation in VASP (90 atoms): 357 s on 16 vCPUs (AMD EPYC).", "PBEsol force constants in VASP (90 atoms): 2,337 s on 16 vCPUs (Intel Xeon)."]}